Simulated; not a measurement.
{"formula": "OsP2", "space_group": "Pnnm", "property": "an insulator's band gap by Slater's half-occupation idea, a semilocal stand-in for GW", "method": {"name": "the DFT-1/2 method, starting from the crystal as relaxed in r²SCAN", "program": "VASP 6.6.1; Quantum ESPRESSO 7.5 for the free atoms' tabulated potentials", "run_in": "PBEsol-1/2", "in_general": "Ferreira, Marques and Teles's method (2008) adds to PBEsol the change in an atom's potential on losing half an electron, cut off to give the widest gap. It is self-consistent, without spin–orbit coupling. Against Tran and Blaha's measured gaps (2017), ours average 0.3 eV too wide for 32 semiconductors (at worst 1.0), and too narrow for five wide-gap oxides (0.5), seven wide-gap halides (1.0), and copper(I) oxide and halides (0.9). Quantum ESPRESSO's atomic code gives that change in the potential, and VASP the levels. Our own scripts trim the change, add it to the PAW data, choose the shells and radii, and find the band edges.", "caveats": ["Its base functional and its rule for d shells were kept here partly because the alternatives overshot measured gaps further, and this crystal may have been among those compared."]}, "caution": "Some of these results are doubtful; see the notes after them.", "structure": {"cell": {"a": 5.101, "b": 5.909, "c": 2.943}, "sites": [["Os", "2a", 0, 0, 0], ["P", "4g", 0.1633, 0.3729, 0]], "relaxed_in": "r²SCAN", "starting_structure": "a measured one from the Crystallography Open Database"}, "values": {"band_gap_in_PBEsol-1/2_in_eV": 0.98, "excess_of_the_least_direct_gap_over_the_band_gap_in_PBEsol-1/2_in_eV": 0.36}, "notes_on_the_results": {"notes": ["Band gap in PBEsol-1/2, by VASP, on the structure that r²SCAN gave: 0.98 eV, indirect, from a point near k = (0.02, 0.4, 0.19) to a point near k = (0, 0, 0.19). The least direct gap is 1.33 eV, at a point near k = (0, 0.25, 0.21). Here k is in the reciprocal axes of the conventional cell.", "In plain PBEsol, the valence top's projection on the atoms' orbitals is 90% Os d. P 3p came to hold a quarter of it once another shell had been corrected. Half an electron was taken from Os 5d. A quarter of an electron was taken from P 3p, since its atoms are bonded to corrected atoms and share the hole with them.", "The radii were scanned on a coarser k-mesh, where plain PBEsol gives a gap of 0.75 eV. With Os 5d's potential cut off at 1.74, 2.03 and 2.38 Å, the gap is 0.92, 0.98 and 0.92 eV, against 0.60 without it, so 2.03 Å was taken. With P 3p's potential cut off at 1.85, 2.16 and 2.53 Å, the gap is 0.95, 0.98 and 0.93 eV, against 0.95 without it, so 2.12 Å was taken, at the peak of a curve through those.", "With the correction, the projection is 67% Os d and 25% P p at the valence top, and 58% Os d and 36% P p at the conduction bottom. Both edges have much Os d in them. The correction lowers all of a shell's orbitals alike, so the method is unreliable for such a gap.", "Band gap in r²SCAN itself, by our DFT code in the ground state: 0.90 eV, indirect, from a point near k = (0, 0.37, 0.19) to a point near k = (0, 0, 0.15)."], "on_the_method": {"caveats": ["With the correction, the projection is 67% Os d and 25% P p at the valence top, and 58% Os d and 36% P p at the conduction bottom. Both edges have much Os d in them. The correction lowers all of a shell's orbitals alike, so the method is unreliable for such a gap."]}}, "run_times": {"this_calculation": ["VASP, PBEsol-1/2 ground state and band-edge search, with the coarser runs that choose the correction (6 atoms, 192 k-points): 2.0 min on 16 vCPUs (AMD EPYC)."]}}